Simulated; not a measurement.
{"film": "hydrogenated amorphous silicon carbide (SiC:H) with 42% H", "guest": "Mn", "charge": "0", "method": "Plane-wave PAW DFT in our DFT code, at Γ, in fixed periodic cells with one added atom of the guest. Many starts were proposed by a learned potential, and r²SCAN found every structure here, with a cutoff of 330 eV, coarse grids and a held total spin. Energies are single points at those structures, with a free spin and the program's search for lower electronic states, in r²SCAN, r²SCAN+rVV10 and PBEsol at 570 eV, and in HSE06 and DD-PBE0 at 510 eV. (The cutoffs are smooth, and the program's warnings quote their upper ends, 10% higher.) Another method may prefer another site, spin or path than r²SCAN's. DD-PBE0 is PBE0 with 1/ε∞ of exact exchange, here 0.24. A full shell with a wide gap was tested for a magnetic state only in r²SCAN. There is no spin–orbit coupling, and no thermal or zero-point term. A cell's highest filled and lowest empty Kohn–Sham levels are given where they lie at the guest, shifted for its images, which can put them outside the gap.", "cells": "The film is modelled by 5 periodic cells, with no surface, which were chosen from 12 for a low energy and a wide gap. Each was built from chosen groups, with no dangling bond, by Wooten, Winer and Weaire's bond switching on our own rough springs, at a chosen 1.95 g/cm³, so its chemistry is assumed, and a deposited film has more defects. The learned potential PET-MAD-S 1.6 then relaxed each, with or without a brief anneal, and kept whichever of 70 or more local disturbances lowered it, and r²SCAN+rVV10 relaxed it to zero stress. This record uses 3 of them.", "check_against_measurements": "This film and charge haven't been checked. In the method's main check, which it missed, singly charged ions' barriers in SiO₂ and As₂Se₃ were about a quarter too low. Six looser comparisons were from 56% too low to 31% too high, and four disputed or doubtful measurements were missed by factors of 2 to 9.", "known_errors": "Cells' barriers scatter by a median 21% of their mean. A missed chain leaves a barrier too high, and a missed site too low. Searched twice as hard from another seed, 11 barriers under 2.8 eV moved by a mean of 7% (37% at worst). Higher ones are usually too high: 11 moved by a mean of 12% (39% at worst), mostly downwards. The RPA, at r²SCAN's structures, differed from 113 full shells' barriers by a mean of 4%, and VASP's r²SCAN from 14 barriers by 1%. In cells four times as large, 9 barriers at charge +1 moved by a mean of 1.4%, and 3 other saddles weren't found again. Real films have rarer and deeper traps, and other defects, than a few small cells do.", "film_alone": {"atoms_in_a_cell": {"Si": 40, "C": 44, "H": 60}, "density_g_per_cm3": 1.98, "r²SCAN_permittivity_at_Γ_as_a_median_of_three_cells": {"static": 5.76, "optical": 4.25}, "gap_at_Γ_eV": {"r²SCAN": 3.09, "r²SCAN+rVV10": 3.06, "PBEsol": 2.67, "HSE06": 3.7, "DD-PBE0": 4.37}}, "definitions": "A cell's barrier is the highest top on the lowest chain of hops found that takes the guest from its lowest site to a site at least 10 Å away, and counts from the lowest site. The search, in r²SCAN, pulled the guest from the low sites in many directions, ran elastic bands between some of them, converged the saddles that mattered, and relaxed to both sides of each. The other methods were run only at the first site and r²SCAN's one or two highest tops, so they can miss their own highest. It's that atom's own barrier, with no field and no other defect. The charge is the whole cell's, and the barrier has no correction for its images. The film's strain energy is that of its atoms as they stand, with the guest taken away, over the untouched film. Its lasting change compares the last site with the first, each emptied and relaxed. Two of the film's atoms count as bonded up to 0.33 Å over their covalent radii's sum, unless both are Si, Ge, B or P and they share two or more N, O or C neighbours. A bond is listed as broken or made only if their distance also changes by over 0.5 Å, and a metal's contacts with metals, Si or Ge aren't listed.", "this_charge's_mean_energy_over_the_stablest_at_mid-gap_eV": {"r²SCAN": 0.0, "HSE06": 0.0}, "mean_barrier_eV": {"r²SCAN": 2.41, "r²SCAN+rVV10": 2.41, "PBEsol": 2.08, "HSE06": 2.54, "DD-PBE0": 2.55}, "methods_spread_percent_of_r²SCAN's": 20, "methods_agree_on_the_cells'_order": false, "rates": {"about": "log₁₀ of the rate a second of such a move, from each method's mean barrier, with an assumed prefactor of 10¹³ a second, no field, and the film and the charge unchanged. An error of 0.2 eV is 1.5 powers of ten at 400 °C.", "100 °C": {"r²SCAN": -19.5, "r²SCAN+rVV10": -19.5, "PBEsol": -15.1, "HSE06": -21.3, "DD-PBE0": -21.4, "r²SCAN's_slowest_and_fastest_cells": [-23.2, -12.9]}, "400 °C": {"r²SCAN": -5.0, "r²SCAN+rVV10": -5.0, "PBEsol": -2.6, "HSE06": -6.0, "DD-PBE0": -6.1, "r²SCAN's_slowest_and_fastest_cells": [-7.1, -1.3]}}, "by_cell": {"cell 1": {"search": "15 paths that a learned potential proposed, 190 pulls (48 of them drawing together atoms of the film that had lost a bond) and 9 bands met 154 sites and 42 converged saddles, in 15,192 force calls, of which the last 4,371 gained little or nothing.", "barrier_eV": {"r²SCAN": 2.63, "r²SCAN+rVV10": 2.67, "PBEsol": 2.34, "HSE06": 2.72, "DD-PBE0": 2.73}, "r²SCAN": {"lowest_site": {"film's_bonds_changed": {"broken": {"C–H": 1}}, "neighbours_Å": "H 1.68, H 2.08, C 2.12", "cell's_moment_μB": 5.0, "guest's_Hirshfeld_moment_μB": 4.53, "lowest_empty_level": {"over_the_film's_valence_edge_eV": 2.49, "share_on_the_guest": 0.63}, "film's_strain_energy_eV": 4.47, "atoms_within_3.6_Å_of_the_guest_xyz": "H 1.26 -0.39 1.04; H 1.67 0.65 -1.05; C -1.01 0.40 -1.82; H -0.22 2.34 0.28; H 0.91 -2.38 -1.04; C -1.76 -2.17 0.03; Si -1.85 -1.25 -1.75; C 0.79 2.78 0.25; H 1.32 2.35 1.11; Si 1.64 2.12 -1.39; C -1.28 -0.58 2.77; Si -2.43 -1.27 1.52; Si 0.21 0.75 -3.16; H -1.50 2.06 2.16; H 2.34 -1.49 -1.97; H 1.38 -2.61 1.88; Si -0.44 -3.51 0.60; C 0.61 -3.43 -0.92"}, "highest_top": {"distance_from_the_lowest_site_Å": 5.7, "film's_bonds_changed_since_then": {"broken": {"C–H": 1}, "made": {"C–H": 1}}, "neighbours_Å": "H 1.80, H 1.80, H 1.84, H 1.91, H 2.05", "cell's_moment_μB": 5.0, "guest's_Hirshfeld_moment_μB": 4.42, "lowest_empty_level": {"over_the_film's_valence_edge_eV": 2.05, "share_on_the_guest": 0.67}, "film's_strain_energy_eV": 5.41, "atoms_within_3.6_Å_of_the_guest_xyz": "H -0.85 0.15 1.57; H 0.07 -0.09 1.80; H 1.07 1.48 0.18; H -0.51 -1.34 -1.26; H 1.44 -1.38 -0.49; C -2.25 0.35 0.95; H -1.97 1.41 -1.45; H -2.60 -0.57 1.44; Si -2.95 0.52 -0.76; Si 2.50 1.83 -0.45; H 1.24 -2.54 1.40; H -0.42 0.80 -3.09; Si -1.72 -2.27 -1.56; Si 1.89 -2.27 -1.64; C 3.08 0.45 -1.37; H 0.46 2.23 -2.63; C 0.52 1.32 -3.23; H -2.01 -2.79 0.83"}, "hops": [{"top_eV": 1.68, "neighbours_at_the_top_Å": "H 1.74, H 1.78, C 2.06, H 2.07, H 2.22", "next_site_eV": 0.58, "neighbours_there_Å": "H 2.05, C 2.08, H 2.09, C 2.12", "guest_moves_Å": 2.6, "film's_largest_move_Å": 5.3, "lesser_sites_passed": 3}, {"top_eV": 1.72, "top_is": "the highest point of a pull or a band, as no saddle converged", "neighbours_at_the_top_Å": "H 2.03, C 2.06, H 2.09, C 2.16", "next_site_eV": 0.7, "neighbours_there_Å": "H 1.64, H 1.83, C 2.11", "guest_moves_Å": 1.3, "film's_largest_move_Å": 5.8, "lesser_sites_passed": 1}, {"top_eV": 2.63, "neighbours_at_the_top_Å": "H 1.80, H 1.80, H 1.84, H 1.91, H 2.05", "next_site_eV": 0.41, "neighbours_there_Å": "H 1.67, H 1.99, C 2.12", "guest_moves_Å": 2.8, "film's_largest_move_Å": 2.9, "lesser_sites_passed": 2}, {"top_eV": 2.13, "neighbours_at_the_top_Å": "H 1.63, H 1.86, H 1.95, H 2.11", "next_site_eV": 0.17, "neighbours_there_Å": "H 1.82, H 1.86, C 2.04, C 2.05", "guest_moves_Å": 4.0, "film's_largest_move_Å": 2.7, "lesser_sites_passed": 4}, {"top_eV": 1.86, "neighbours_at_the_top_Å": "H 1.65, H 1.81, C 1.99", "next_site_eV": 0.62, "neighbours_there_Å": "H 1.66, H 2.06, Si 2.50", "guest_moves_Å": 1.6, "film's_largest_move_Å": 2.7, "lesser_sites_passed": 3}, {"top_eV": 2.28, "neighbours_at_the_top_Å": "H 1.64, H 1.71, H 1.81, H 1.82", "next_site_eV": 1.99, "neighbours_there_Å": "H 1.66, H 1.66, H 1.79, H 1.83", "guest_moves_Å": 3.4, "film's_largest_move_Å": 2.9}], "film's_bonds_changed_at_the_end": {"broken": {"Si–H": 1}, "made": {"C–H": 1}}, "lasting_change_in_the_film_eV": -2.42}}, "cell 2": {"search": "3 paths that a learned potential proposed, 618 pulls (194 of them drawing together atoms of the film that had lost a bond) and 14 bands met 272 sites and 76 converged saddles, in 32,246 force calls, of which the last 3,243 gained little or nothing.", "barrier_eV": {"r²SCAN": 2.68, "r²SCAN+rVV10": 2.66, "PBEsol": 2.02, "HSE06": 3.01, "DD-PBE0": 3.02}, "r²SCAN": {"lowest_site": {"film's_bonds_changed": {"broken": {"Si–H": 1, "Si–C": 2}, "made": {"Si–Si": 1, "Si–H": 1}}, "neighbours_Å": "H 1.86, C 2.07, C 2.10", "cell's_moment_μB": 5.0, "guest's_Hirshfeld_moment_μB": 4.41, "lowest_empty_level": {"over_the_film's_valence_edge_eV": 2.04, "share_on_the_guest": 0.62}, "film's_strain_energy_eV": 3.54, "atoms_within_3.6_Å_of_the_guest_xyz": "H -1.77 0.57 0.06; C 0.82 -0.34 -1.87; C 0.56 1.10 1.70; H 0.42 -2.23 1.03; H 2.59 -0.41 0.92; H -1.51 1.11 -2.08; Si 2.34 1.02 1.26; Si -2.83 -0.42 -0.37; Si 0.28 -0.34 2.88; Si -0.26 0.81 -2.84; C 0.59 -2.06 2.11; Si 2.57 0.34 -1.67; C 2.71 1.79 -0.45; H -0.75 3.24 -0.34; Si 0.70 -2.00 -2.64; Si 0.26 2.97 1.91; C 0.19 3.59 0.10"}, "highest_top": {"distance_from_the_lowest_site_Å": 7.8, "film's_bonds_changed_since_then": {"broken": {"Si–Si": 1, "Si–C": 2, "Si–H": 1}, "made": {"Si–H": 1, "Si–C": 2}}, "neighbours_Å": "H 1.80, H 1.93, H 2.03, C 2.10, H 2.19, Si 2.30", "cell's_moment_μB": 5.0, "guest's_Hirshfeld_moment_μB": 3.89, "film's_strain_energy_eV": 4.03, "atoms_within_3.6_Å_of_the_guest_xyz": "H 1.50 0.94 0.35; H -0.55 -0.15 -1.84; H 1.72 -0.57 -0.91; C -2.09 0.18 0.07; H -0.31 1.88 -1.07; Si -0.34 -1.82 1.36; Si -1.52 1.08 -1.46; H 1.27 1.50 -1.80; Si 2.19 0.39 1.63; H -0.75 -2.46 -1.02; C 1.20 -1.03 2.39; C 2.28 -1.31 -1.52; H 1.71 -2.22 -1.37; Si -2.93 -1.29 -0.68; Si -2.82 0.05 1.79; H 0.09 3.33 0.60; H -2.46 2.33 0.40; C -1.73 -1.35 2.63; C -1.79 -2.77 -1.14; C 1.85 1.35 -2.70"}, "hops": [{"top_eV": 2.22, "neighbours_at_the_top_Å": "C 2.00, C 2.00, H 2.27, Si 2.30, Si 2.76", "next_site_eV": 1.24, "neighbours_there_Å": "C 1.99, H 1.99, C 2.10, Si 2.38", "guest_moves_Å": 3.6, "film's_largest_move_Å": 3.3, "lesser_sites_passed": 6}, {"top_eV": 2.4, "neighbours_at_the_top_Å": "H 2.04, C 2.24, Si 2.26, C 2.33, Si 2.47, C 2.54, Si 2.70", "next_site_eV": 1.63, "neighbours_there_Å": "C 2.04, C 2.20, Si 2.31, C 2.57, Si 2.74", "guest_moves_Å": 1.8, "film's_largest_move_Å": 1.5, "lesser_sites_passed": 1}, {"top_eV": 2.62, "neighbours_at_the_top_Å": "H 1.79, Si 2.40, C 2.48, Si 2.49, Si 2.62, Si 2.68, Si 2.84", "next_site_eV": 1.17, "neighbours_there_Å": "C 2.00, C 2.04, Si 2.45, Si 2.79", "guest_moves_Å": 2.9, "film's_largest_move_Å": 1.8, "lesser_sites_passed": 1}, {"top_eV": 2.53, "neighbours_at_the_top_Å": "H 1.76, H 1.83, C 1.92, H 1.98, Si 2.31", "next_site_eV": 2.01, "neighbours_there_Å": "H 1.71, H 1.96, C 2.04, H 2.05, H 2.12, Si 2.33", "guest_moves_Å": 3.2, "film's_largest_move_Å": 2.0, "lesser_sites_passed": 4}, {"top_eV": 2.68, "neighbours_at_the_top_Å": "H 1.80, H 1.93, H 2.03, C 2.10, H 2.19, Si 2.30", "next_site_eV": 1.61, "neighbours_there_Å": "H 1.85, C 2.08, C 2.15, H 2.23, Si 2.29", "guest_moves_Å": 1.2, "film's_largest_move_Å": 1.1, "lesser_sites_passed": 2}, {"top_eV": 2.16, "neighbours_at_the_top_Å": "H 1.81, H 2.17, H 2.23, Si 2.35, C 2.42", "next_site_eV": 0.65, "neighbours_there_Å": "C 2.06, H 2.13, Si 2.50", "guest_moves_Å": 2.8, "film's_largest_move_Å": 3.2, "lesser_sites_passed": 1}], "film's_bonds_changed_at_the_end": {"broken": {"Si–Si": 1, "Si–H": 1, "Si–C": 1}, "made": {"Si–H": 1, "Si–C": 2}}, "lasting_change_in_the_film_eV": -3.11}}, "cell 3": {"search": "161 pulls and 8 bands met 79 sites and 15 converged saddles, in 7,146 force calls, of which the last 3,804 gained little or nothing.", "barrier_eV": {"r²SCAN": 1.92, "r²SCAN+rVV10": 1.9, "PBEsol": 1.88, "HSE06": 1.9, "DD-PBE0": 1.9}, "r²SCAN": {"lowest_site": {"film's_bonds_changed": {"broken": {"Si–C": 2}}, "neighbours_Å": "C 1.99, C 2.03, Si 2.19, C 2.29, Si 2.48, C 2.63", "cell's_moment_μB": 3.0, "guest's_Hirshfeld_moment_μB": 2.72, "highest_filled_level": {"over_the_film's_valence_edge_eV": 1.28, "share_on_the_guest": 0.67}, "lowest_empty_level": {"over_the_film's_valence_edge_eV": 2.24, "share_on_the_guest": 0.25}, "film's_strain_energy_eV": 2.41, "atoms_within_3.6_Å_of_the_guest_xyz": "C -0.63 -1.85 -0.35; C 1.20 1.29 1.01; Si 1.87 0.16 -1.13; C -1.80 0.27 1.38; Si -0.32 1.21 2.15; C -1.93 0.35 -1.75; Si -1.75 -1.66 1.07; H -1.15 1.00 -2.17; Si -2.45 1.24 -0.14; Si -1.25 -1.41 -2.01; Si 1.94 -0.15 2.08; Si 0.84 -2.79 0.05; C 1.97 -1.99 1.41; H 0.34 2.73 -1.62; H -0.96 3.28 -0.39; C 0.60 0.07 3.40; C 0.12 -1.36 -3.28; C 3.56 -0.13 -0.48; H 1.72 -2.94 -1.15"}, "highest_top": {"distance_from_the_lowest_site_Å": 5.6, "film's_bonds_changed_since_then": {"made": {"Si–C": 2}}, "neighbours_Å": "H 1.59, H 1.95, H 2.06, H 2.11", "cell's_moment_μB": 3.0, "guest's_Hirshfeld_moment_μB": 3.07, "highest_filled_level": {"over_the_film's_valence_edge_eV": 1.98, "share_on_the_guest": 0.66}, "film's_strain_energy_eV": 1.93, "atoms_within_3.6_Å_of_the_guest_xyz": "H -1.17 0.62 -0.89; H 0.20 0.69 1.81; H -0.11 -1.47 1.44; H 1.50 0.87 -1.20; Si -0.39 -0.54 -2.18; H -1.33 1.49 1.22; C -0.42 1.61 1.83; H -1.65 -2.14 0.55; H -0.35 -2.72 -0.56; C 2.53 0.46 -1.22; H 2.35 1.45 1.45; Si 3.05 -0.57 0.32; C 2.17 -2.27 0.42; Si 1.03 -2.80 -1.08; Si 1.05 -2.40 1.84; H 1.43 2.88 0.27; C 1.19 -1.78 -2.58; H -2.30 2.26 -1.13; C 2.84 0.56 1.85; Si 0.50 3.19 1.39; H 0.20 1.76 -3.11"}, "hops": [{"top_eV": 1.9, "neighbours_at_the_top_Å": "H 1.60, H 1.66, H 1.84", "next_site_eV": 1.4, "neighbours_there_Å": "H 1.62, H 1.64, H 1.77, H 1.80", "guest_moves_Å": 4.1, "film's_largest_move_Å": 0.9, "lesser_sites_passed": 2}, {"top_eV": 1.92, "neighbours_at_the_top_Å": "H 1.59, H 1.95, H 2.06, H 2.11", "next_site_eV": 1.38, "neighbours_there_Å": "H 1.75, C 2.01, H 2.20, Si 2.48", "guest_moves_Å": 2.9, "film's_largest_move_Å": 1.8, "lesser_sites_passed": 1}, {"top_eV": 1.57, "neighbours_at_the_top_Å": "H 1.77, H 1.83, C 2.07, Si 2.36", "next_site_eV": 1.33, "neighbours_there_Å": "H 1.65, H 1.82, C 2.06, H 2.29, Si 2.41", "guest_moves_Å": 1.4, "film's_largest_move_Å": 0.9, "lesser_sites_passed": 1}, {"top_eV": 1.72, "neighbours_at_the_top_Å": "H 1.60, H 1.77, H 1.99, H 2.13, Si 2.41", "next_site_eV": 0.47, "neighbours_there_Å": "H 1.63, H 1.64, H 1.67, H 2.11, H 2.28", "guest_moves_Å": 1.5, "film's_largest_move_Å": 1.9}, {"top_eV": 1.47, "neighbours_at_the_top_Å": "H 1.66, H 2.00, H 2.04, Si 2.36", "next_site_eV": 0.9, "neighbours_there_Å": "H 1.70, H 2.00, C 2.01, C 2.06, Si 2.28, Si 2.44", "guest_moves_Å": 2.7, "film's_largest_move_Å": 0.8, "lesser_sites_passed": 1}, {"top_eV": 1.6, "neighbours_at_the_top_Å": "H 1.74, H 1.98, C 2.08, Si 2.22, C 2.52", "next_site_eV": 0.66, "neighbours_there_Å": "H 1.78, C 2.00, H 2.02, C 2.21, Si 2.33", "guest_moves_Å": 0.5, "film's_largest_move_Å": 1.1}], "film's_bonds_changed_at_the_end": {"broken": {"Si–C": 1}, "made": {"Si–C": 1}}, "lasting_change_in_the_film_eV": 0.0}}}, "doubts": ["Some of these results are doubtful; see the notes after them."], "notes_on_the_results": {"doubts": ["At the highest top in cell 2, in r²SCAN and r²SCAN+rVV10, much of the spin lies in the film, away from the guest.", "At the highest top in cell 2, the state in PBEsol has a moment of about 3 μB, but the structure was found with 5.", "At the highest top in cell 2, the program questions the state or energy in PBEsol (changed_orbitals).", "At the highest top in cell 3, the state in HSE06 and DD-PBE0 has a moment of about 5 μB, but the structure was found with 3.", "At the highest top in cell 3, the program questions the state or energy in HSE06 and DD-PBE0 (changed_orbitals)."]}, "run_times": ["further relaxations at one charge, in r²SCAN at the searches' cutoff, in our DFT code, 3 runs (145 atoms): 134 to 261 s each on one H100.", "a stretch of the search for hops, in r²SCAN at the searches' cutoff, in our DFT code, 6 runs (145 atoms): 479 to 4,229 s each on one H100.", "searches for saddles and their ends with a learned potential, and not DFT, 4 runs (145 atoms): 295 to 411 s each on one shared H100.", "saddles from proposed paths, in r²SCAN at the searches' cutoff, in our DFT code, 2 runs (145 atoms): 207 to 741 s each on one H100.", "bands that could complete a lower chain, in r²SCAN at the searches' cutoff, in our DFT code (145 atoms): 109 s on one H100.", "single points in r²SCAN, with the search for lower states, in our DFT code, 11 runs (144 to 145 atoms): 106 to 773 s each on 8 vCPUs (AMD EPYC 9755).", "single points in r²SCAN, then r²SCAN+rVV10, then PBEsol, with the search for lower states, in our DFT code, 8 runs (145 atoms): 143 to 371 s each on 8 vCPUs (AMD EPYC 9755).", "single points in HSE06, then DD-PBE0, with the search for lower states, in our DFT code, 8 runs (145 atoms): 28 to 43 s each on one H100.", "relaxations of the film with the guest taken out, in r²SCAN at the searches' cutoff, in our DFT code, 3 runs (144 atoms): 310 to 464 s each on 4 vCPUs (AMD EPYC 9755)."]}